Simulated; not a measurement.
{"formula": "Ru2Rh4Pd", "space_group": "R-3m", "property": "Mössbauer parameters", "of": {"nucleus": "99Ru"}, "method": {"name": "r²SCAN", "program": "dft", "known_error": "In our tests its isomer shifts missed 11 measured ones by 0.06 mm/s on average, of a range of 1.9."}, "notes": ["The parameters are for atoms at rest. Velocities are for the γ ray of 89.4 keV. The coupling is eQVzz, for the excited level's tabulated quadrupole moment Q of +231 mb (Stone, IAEA, INDC(NDS)-0833, 2021).", "The isomer shift is against Ru metal, from the density at the nucleus by a straight line that is fitted to the measured shifts of 11 sites. Four of those are complex ions, which we calculated in salts of our own choice. We haven't compared this nucleus's calculated couplings with measured ones."], "structure": {"cell": {"a": 2.691, "c": 46.276}, "sites": [["Ru", "6c", 0, 0, 0.4289], ["Rh", "6c", 0, 0, 0.1422], ["Rh", "6c", 0, 0, 0.2836], ["Pd", "3a", 0, 0, 0]], "relaxed_in": "r²SCAN", "starting_structure": "a calculated one from the Alexandria database"}, "values": {"sites": {"Ru": {"isomer_shift_mm_per_s": 0.0, "quadrupole_coupling_mm_per_s": 0.12, "Vzz_1e21_V_per_m2": 1.55, "asymmetry": 0, "Vzz_axis": "along c"}}}, "ground_state": {"method": "r²SCAN", "program": "dft", "energy_above_hull_meV_per_atom": 28, "magnetic_order": "none"}, "notes_on_the_results": {"notes": ["By Löwdin's projections, Ru's d orbitals hold 7.14 electrons, and dxy + dx²−y² − (dxz + dyz)/2 − dz² is +0.07, with z along the axis of Vzz. These counts move charge from anions to cations, so they compare only between sites with like neighbours, and to about 0.03 electron. A positive imbalance makes Vzz more positive, but uneven p orbitals, which aren't counted, often outweigh it."]}, "run_times": {"this_property": ["r²SCAN single point with electric field gradients, 2 runs (7 atoms): 15 s (2,700 k-points) and 25 s (4,624 k-points) on 16 vCPUs (AMD EPYC).", "r²SCAN single point (7 atoms, 1,323 k-points): 25 s on 4 vCPUs (AMD EPYC).", "Together these used 12 vCPU-minutes."]}}